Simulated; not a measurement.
{"formula": "Au4GaSb", "space_group": "P-1", "property": "relaxed structure and formation energy", "method": {"name": "r²SCAN", "program": "dft", "known_error": "On alloys and other crystals with few anions or none in our tests, it missed measured formation enthalpies by 0.05 eV per atom and volumes by 1.5% on average. Its competing phases and elements may have used any of our builds. Put on one zero, their energies agreed within 0.13 meV per atom in nine of ten, but about one magnetic run in fifty ended in another state."}, "notes": ["The values with spin–orbit coupling rest on a further run, with no atom moved. All the others leave it out.", "The hull is built from a list of measured and predicted phases of these elements, in the same method. Most of those were relaxed by a learned potential and then loosely by DFT, which in a few left the potential's cell as it was.", "In our tests the cohesive energies of 22 transition metals missed by 0.4 eV per atom on average, and a compound carries its elements' errors in proportion.", "The states at the Fermi level are averaged over about 0.1 eV.", "A label such as Au1 counts that element's sites, in the structure's order.", "The formation energy is relative to fcc Au, α-Ga and rhombohedral Sb.", "Our list of phases has no other structure of this formula, so none was compared."], "values": {"formation_energy_eV_per_atom": -0.011, "energy_above_hull_meV_per_atom": 81, "cohesive_energy_eV_per_atom": 3.19, "band_gap_eV": 0.0, "states_at_fermi_level_per_eV_per_atom": 0.35, "unenhanced_sommerfeld_coefficient_mJ_per_K2_per_mol_of_atoms": 0.82, "density_g_per_cm3": 13.67, "volume_Å3_per_atom": 19.83, "magnetic_order": "none", "formation_energy_with_spin_orbit_eV_per_atom": -0.009, "band_gap_with_spin_orbit_eV": 0.0, "states_at_fermi_level_with_spin_orbit_per_eV_per_atom": 0.35, "dimensions_of_bonding": 3, "is_polar": false, "nearest_neighbours_Å": {"Au–Ga": 2.55, "Au–Sb": 2.87}, "neighbours": {"Au1": "3 Ga (1 at 2.55, 1 at 2.79 and 1 at 3.14 Å), 5 Au at 2.75 to 3.25 Å and 1 Sb at 2.87 Å", "Au2": "1 Ga at 2.70 Å, 4 Au at 2.80 to 3.04 Å and 3 Sb (1 at 2.87, 1 at 2.93 and 1 at 2.94 Å)", "Ga": "8 Au (6 at 2.55 to 2.79 and 2 at 3.14 Å)", "Sb": "8 Au (4 at 2.87, 2 at 2.93 and 2 at 2.94 Å) [hexagonal bipyramid]"}, "shortest_distances_of_other_pairs_Å": {"Ga–Sb": 3.81}, "lowest_mixture_of_other_formulas": [{"formula": "Au3Ga2", "space_group": "Pnma", "share_of_atoms": 0.417, "formation_energy_eV_per_atom": -0.187, "structure_is_from": "Alexandria"}, {"formula": "Au", "share_of_atoms": 0.333}, {"formula": "AuSb2", "space_group": "Pa-3", "share_of_atoms": 0.25, "formation_energy_eV_per_atom": -0.059, "structure_is_from": "the Materials Project"}], "energy_above_that_mixture_meV_per_atom": 81}, "structure": {"cell": {"a": 4.054, "b": 4.236, "c": 7.433, "alpha": 103.91, "beta": 90.81, "gamma": 105.52}, "sites": [["Au", "2i", 0.2847, 0.4737, 0.8496], ["Au", "2i", 0.3531, 0.024, 0.316], ["Ga", "1a", 0, 0, 0], ["Sb", "1g", 0, 0.5, 0.5]], "relaxed_in": "r²SCAN", "before_relaxation": {"source": "a calculated one from the Alexandria database", "space_group": "P-1", "cell": {"a": 4.069, "b": 4.092, "c": 8.036, "alpha": 103.74, "beta": 92.63, "gamma": 106.66}, "sites": [["Au", "2i", 0.3041, 0.4919, 0.8498], ["Au", "2i", 0.341, 0.0139, 0.3208], ["Ga", "1a", 0, 0, 0], ["Sb", "1g", 0, 0.5, 0.5]]}}, "notes_on_the_results": {"notes": ["DFT reaches this structure both by itself and after a learned potential has taken the relaxation's first steps. No distortion of lower symmetry was looked for, except any that an order of spins or orbitals brings, so the crystal may be unstable against one.", "No lower state came from starting with parallel or opposed spins."]}, "run_times": {"relaxation_and_ground_state": ["The learned potential PET-MAD, first guess at the structure, which DFT may not use (6 atoms): 17 s on 4 vCPUs (AMD EPYC).", "r²SCAN single point, 6 runs (6 atoms): from 23 s (80 k-points, spin-polarised) to 27 s (320 k-points, light settings) on 4 vCPUs (Intel Xeon), summing to 2.5 min.", "r²SCAN single point, 9 runs: from 14 s (6 atoms, 280 k-points, spin-polarised, light settings) to 35 s (12 atoms, 160 k-points, spin-polarised, light settings) on 16 vCPUs (Intel Xeon), summing to 3.7 min.", "r²SCAN relaxation, 3 runs (6 atoms): from 11 s (140 k-points, 6 steps) to 33 s (384 k-points, 10 steps) on 16 vCPUs (Intel Xeon), summing to 60 s.", "r²SCAN single point with band energies (6 atoms, 384 k-points, bands at 959 k-points): 24 s on 16 vCPUs (Intel Xeon).", "r²SCAN single point with density of states (6 atoms, 168 k-points, 1,344-point k-mesh for the density of states): 16 s on 16 vCPUs (Intel Xeon).", "r²SCAN+SOC single point with density of states (6 atoms, 168 k-points, 1,344-point k-mesh for the density of states): 64 s on 16 vCPUs (Intel Xeon).", "Together these used 1.9 vCPU-hours."]}}